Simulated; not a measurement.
{"formula": "NaLi5Sn4", "space_group": "R3m", "property": "Seebeck coefficient against doping and temperature", "of": {"carriers": "holes"}, "method": {"name": "Boltzmann equation at a constant relaxation time, on r²SCAN's bands with spin–orbit coupling", "program": "The DFT code and BoltzTraP2 26.3.1", "known_error": "In our tests on six undoped semimetals at 300 K, it had the wrong sign in four, and missed the measured coefficients by 9 to 177 μV/K. In later tests with the DFT code on ScAs and WSi₂, whose bands overlap by over 1 eV, it had the right signs, and missed their small coefficients by up to 7 μV/K. Our only test on a doped crystal whose bands overlap by over 0.1 eV in r²SCAN was Cu₃SbSe₄, which is really a semiconductor, and there it missed measured coefficients by up to 340 μV/K. Our checks add no k-points between the lines that a note describes, so a value can occasionally be off by several times what they show, above all where many bands cross near an edge, as in a supercell."}, "notes": ["Each mass is that of one parabolic band with as many holes and the same conductivity or Seebeck coefficient. Those are of the holes alone, and count the undoped crystal's own among them.", "The values without an axis are for grains of all orientations side by side.", "While one sign of carrier conducts, the coefficient depends on how the relaxation time changes with energy, and not on its length. The second set of values has scattering in proportion to the density of states, which in doped crystals missed measurements by more, nearly always falling short, and sometimes had the wrong sign. Among undoped semimetals it had the measured sign in CoSi, NbP, NbAs, TaAs and ScAs, but on r²SCAN's bands not in Fe₂VAl.", "Doping only moves the Fermi level in the static crystal's bands, which is crude at 10²¹ per cm³. Phonon drag and polarons are left out, and whether the crystal can be so doped or so heated isn't calculated."], "caution": "Some of these results are doubtful; see the notes after them.", "values": {"net_doping_per_cm3": [1e+18, 1e+19, 1e+20, 1e+21], "seebeck_coefficient_microvolt_per_K": {"300 K": [-11, -11, -11, -9], "600 K": [-20, -20, -19, -16], "900 K": [-24, -24, -24, -18]}, "seebeck_coefficient_with_scattering_by_density_of_states_microvolt_per_K": {"300 K": [-5, -5, -5, -10], "600 K": [-16, -16, -16, -18], "900 K": [-29, -29, -29, -28]}, "seebeck_coefficient_by_axis_microvolt_per_K": {"a": {"300 K": [-13, -13, -13, -10], "600 K": [-25, -25, -24, -18], "900 K": [-32, -32, -32, -23]}, "c": {"300 K": [-6, -6, -7, -7], "600 K": [-5, -5, -5, -9], "900 K": [0, 0, 0, -4]}}, "conductivity_over_relaxation_time_1e18_per_ohm_m_s": {"300 K": [150, 150, 150, 130], "600 K": [150, 150, 150, 130], "900 K": [150, 150, 150, 140]}, "conductivity_over_relaxation_time_by_axis_1e18_per_ohm_m_s": {"a": {"300 K": [160, 160, 160, 140], "600 K": [170, 170, 160, 150], "900 K": [170, 170, 170, 150]}, "c": {"300 K": [120, 120, 120, 110], "600 K": [120, 120, 120, 110], "900 K": [110, 110, 110, 110]}}, "undoped_seebeck_coefficient_microvolt_per_K": {"300 K": -11, "600 K": -20, "900 K": -24}, "undoped_seebeck_coefficient_with_scattering_by_density_of_states_microvolt_per_K": {"300 K": -5, "600 K": -16, "900 K": -29}, "undoped_seebeck_coefficient_by_axis_microvolt_per_K": {"a": {"300 K": -13, "600 K": -25, "900 K": -32}, "c": {"300 K": -6, "600 K": -5, "900 K": 1}}, "undoped_conductivity_over_relaxation_time_1e18_per_ohm_m_s": {"300 K": 150, "600 K": 150, "900 K": 150}, "undoped_conductivity_over_relaxation_time_by_axis_1e18_per_ohm_m_s": {"a": {"300 K": 160, "600 K": 170, "900 K": 170}, "c": {"300 K": 120, "600 K": 120, "900 K": 110}}, "undoped_carriers_of_each_sign_per_cm3": {"300 K": 1.2e+21, "600 K": 1.3e+21, "900 K": 1.3e+21}, "fermi_level_below_the_valence_band_top_eV": {"300 K": [0.76, 0.76, 0.77, 0.85], "600 K": [0.76, 0.76, 0.77, 0.85], "900 K": [0.76, 0.76, 0.77, 0.85]}, "conductivity_mass_in_electron_masses": {"300 K": [0.79, 0.8, 0.81, 0.93], "600 K": [0.8, 0.8, 0.81, 0.92], "900 K": [0.81, 0.81, 0.82, 0.91]}, "seebeck_mass_in_electron_masses": {"300 K": [0.64, 0.64, 0.66, 0.91], "600 K": [0.73, 0.73, 0.75, 0.99], "900 K": [0.83, 0.83, 0.85, 1.1]}, "overlap_of_these_bands_eV": 1.2}, "structure": {"cell": {"a": 4.955, "c": 31.44}, "sites": [["Na", "3a", 0, 0, 0], ["Li", "3a", 0, 0, 0.1024], ["Li", "3a", 0, 0, 0.3813], ["Li", "3a", 0, 0, 0.4686], ["Li", "3a", 0, 0, 0.5752], ["Li", "3a", 0, 0, 0.6584], ["Sn", "3a", 0, 0, 0.2018], ["Sn", "3a", 0, 0, 0.2908], ["Sn", "3a", 0, 0, 0.7462], ["Sn", "3a", 0, 0, 0.8378]], "relaxed_in": "r²SCAN", "starting_structure": "a calculated one from the Materials Project"}, "ground_state": {"method": "r²SCAN", "program": "dft", "energy_above_hull_meV_per_atom": 98, "magnetic_order": "none"}, "notes_on_the_results": {"notes": ["The undoped crystal's own electrons and holes change the coefficient by 10 μV/K or more up to 10²¹ per cm³ at 300 K, up to 10²¹ at 600 K and up to 10²¹ at 900 K, and the second set's often at heavier doping and lower temperature too. Those values, of which some even have their sign reversed, hang on the overlap, and on giving electrons and holes the same relaxation time. r²SCAN can close a real gap. HSE06 gives these bands no gap.", "The bands have an overlap of 1.20 eV, against an overlap of 1.26 eV without spin–orbit coupling. A narrow gap or an overlap can change much with the method, and these results with it.", "Within 0.3 eV of their top, the valence bands have maxima at the zone-boundary point k = (0, 0, 1.5) (one valley). Here k is in the reciprocal axes of the conventional cell. Valleys with a barrier of under 15 meV between them count as one. Where two bands cross, the interpolation can make the crossing look like a valley.", "The sums count the calculated bands' states within 1.2 eV of the band edges, with BoltzTraP2's limit on the Fermi function's argument (fd._FD_XMAX) set to 60. For the second set, our script finds the mean squared velocity at each energy in bins of 0.005 meV, on up to eight randomly shifted k-meshes.", "BoltzTraP2 interpolated the bands from 3,539 k-points that symmetry leaves distinct, and misses further points in and around the overlap by about 1 meV. The crystal's lattice planes lie up to 10.5 Å apart, so each k-point near a band edge was put on a line of 16 across the zone, at right angles to those planes. As a check, the sums were repeated with lines of half as many, and with a Fourier series that is smoother from one line to the next, and on a coarser mesh of the interpolated bands, each time with other random shifts. That changes the given tables of Seebeck coefficients and conductivities by 1% or less, with a coefficient's size taken as at least 86 μV/K and at most 500.", "If the real crystal has a gap, even HSE06 may leave it too narrow or closed, since the structure was relaxed without one, which can move the bonds that set it.", "The undoped values hang on the overlap, and the coefficient above all on the assumption that electrons and holes have the same relaxation time.", "No doping that was calculated gives the coefficient the carriers' own sign, so they have no power factor."]}, "run_times": {"this_property": ["r²SCAN+SOC single point with band energies, 4 runs (10 atoms, 338 k-points): from 12 s (bands at 32 k-points) to 87 s (bands at 272 k-points) on 16 vCPUs, summing to 4.0 min.", "r²SCAN+SOC single point with band energies, 12 runs (10 atoms, 338 k-points): from 91 s to 6.6 min (both of those: bands at 234 k-points) on 16 vCPUs (Intel Xeon), summing to 34 min.", "BoltzTraP2, band interpolation and Boltzmann transport, 4 runs (10 atoms, 20 bands): from 3.0 min to 7.5 min (both of those: 3,539 irreducible k-points) on 4 vCPUs, summing to 19 min.", "BoltzTraP2, band interpolation and search for valleys (10 atoms, 20 bands, 740 irreducible k-points): 27 s on 4 vCPUs (AMD EPYC).", "Together these used 11 vCPU-hours."]}}